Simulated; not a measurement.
{"formula": "LaNi4Si", "space_group": "Cmmm", "property": "electric field gradients and quadrupole couplings", "method": {"name": "r²SCAN", "program": "our DFT code", "known_error": "In our tests on 74 crystals, 83 quadrupole couplings of various elements lay typically 10% from the measured ones, and within 25% four times in five, though small ones can be far off."}, "notes": ["The gradients are for atoms at rest. Vzz is the tensor's principal value of largest size. A coupling is the size of eQVzz/h, for the isotope's tabulated quadrupole moment Q (Stone, IAEA, INDC(NDS)-0833, 2021). A site's number counts its element's sites in the structure's order."], "caution": "Some of these results are doubtful; see the notes after them.", "structure": {"cell": {"a": 5.214, "b": 8.218, "c": 3.957}, "sites": [["La", "2a", 0, 0, 0], ["Ni", "4f", 0.25, 0.25, 0.5], ["Ni", "4i", 0, 0.342, 0], ["Si", "2c", 0.5, 0, 0.5]], "relaxed_in": "r²SCAN", "starting_structure": "a calculated one from the Materials Project"}, "values": {"sites": {"La": {"Vzz_1e21_V_per_m2": -9.1, "asymmetry": 0.95, "Vzz_axis": "along a", "isotope": "139La", "quadrupole_coupling_size_MHz": 45.3, "highest_NQR_line_MHz": 8.78}, "Ni1": {"Vzz_1e21_V_per_m2": 2.95, "asymmetry": 0.39, "isotope": "61Ni", "quadrupole_coupling_size_MHz": 11.6, "highest_NQR_line_MHz": 5.92}, "Ni2": {"Vzz_1e21_V_per_m2": 1.22, "asymmetry": 0.7, "isotope": "61Ni", "quadrupole_coupling_size_MHz": 4.77, "highest_NQR_line_MHz": 2.57}, "Si": {"Vzz_1e21_V_per_m2": 1.68, "asymmetry": 0.42}}}, "ground_state": {"method": "r²SCAN", "program": "our DFT code", "energy_above_hull_meV_per_atom": 0, "magnetic_order": "none"}, "notes_on_the_results": {"notes": ["The gradient at Ni1 and Ni2 is less sure than the known error says. In our repeats of gradients over 0.3 × 10²¹ V/m² that passed our other checks, our DFT code's and VASP's sizes differed by over a quarter at 17 of 48 sites of Ni and 12 of 44 of Ir, against 4% of all others.", "At Ni1, Ni2 and Si, a coarser mesh of k-points may change the gradient by up to a quarter, or by 0.04 × 10²¹ V/m² where it is small.", "Where the asymmetry is near 1, Vzz's sign and axis say little."]}, "run_times": {"this_property": ["Our DFT code, r²SCAN single point with electric field gradients (6 atoms, 4,608 k-points): 27 s on 16 vCPUs (Intel Xeon).", "Our DFT code, r²SCAN single point with electric field gradients (6 atoms, 2,112 k-points): 29 s on 4 vCPUs (AMD EPYC).", "Together these used 9.1 vCPU-minutes."]}}